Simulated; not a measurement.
{"formula": "CeVO4", "space_group": "I4_1/amd", "property": "orbital make-up of the electronic states", "method": {"name": "r²SCAN+U (U = 1 eV on Ce and 1 eV on V), with Löwdin's projections of the states", "program": "dft", "known_error": "We haven't tested it with a U on an f shell, and without a U another choice of orbitals often changes a share by 10 to 60% of itself, and typically moves a centre by 0.1 eV, or by 0.3 for an early metal's d and 0.7 for a metal's p."}, "notes": ["The DFT code projects the states on free atoms' orbitals, made orthogonal by Löwdin's method, and our own script averages over energy, so counts and shares are approximate.", "A shell's centre is the mean energy of the middle 80% of its filled states, over all its element's atoms, and its marks are the means around their 10% and 90% points. Its count includes its share of the bonds, so a formally empty shell has one too.", "What a shell has below the lowest energy that is counted, as in the 2s bands of N, O and F, is left out, so its count can be short.", "Energies are from the valence-band top, and states are counted down to −12 eV. A shell may have gaps between its marks, so its centre is a mean and needn't be a level. Weight in a distant band can pull a mark far out, and the centre too.", "The U lowers the filled states of the shell that it acts on and raises the empty ones, so these figures depend on its size.", "The shares of the highest filled and the lowest empty state are means over any states that are degenerate with them. Those within 0.3 eV can differ, since a flatter band nearby can outweigh that state.", "The rest of the states lies in shells that aren't named, such as most elements' outer s, or in no orbital, as between the atoms. Most metals' empty p shells aren't projected on, so their neighbours' counts and shares take in part of that weight.", "The d shell of Ce is wide enough to take in part of the neighbours' states, so its weight in the filled states can be too high.", "These states are calculated without spin–orbit coupling, which would split Ce 4f.", "The remaining notes are on the crystal's structure and ground state.", "In our tests on UO₂, CeO₂ and CeF₃, the gap in r²SCAN+U was about 1 to 3 eV too narrow (against the measured gaps in Chen and Kaltsoyannis, J. Phys. Chem. C 126, 11426, 2022; Lukens et al., Chemical Science, 2023; and Itoh et al., Journal of Luminescence, 2009).", "r²SCAN+U can choose the wrong magnetic order, or give one to a crystal that really has none."], "caution": "The crystal's structure or ground state is in some doubt; see the notes after the results.", "structure": {"origin_choice": 2, "cell": {"a": 7.409, "c": 6.483}, "sites": [["Ce", "4a", 0, 0.75, 0.125], ["V", "4b", 0, 0.25, 0.375], ["O", "16h", 0, 0.0718, 0.2065]], "relaxed_in": "r²SCAN+U (U = 1 eV on Ce and 1 eV on V)", "starting_structure": "a measured one from the Crystallography Open Database"}, "values": {"filled_shells": {"Ce 5d": {"electrons_per_atom": 1.1, "centre_eV": -5.29, "lower_mark_eV": -6.4, "upper_mark_eV": -3.8}, "Ce 4f": {"electrons_per_atom": 1.1, "centre_eV": -0.46, "lower_mark_eV": -4.2, "upper_mark_eV": 0.0}, "V 3d": {"electrons_per_atom": 2.9, "centre_eV": -5.67, "lower_mark_eV": -6.4, "upper_mark_eV": -4.7}, "O 2p": {"electrons_per_atom": 4.7, "centre_eV": -4.67, "lower_mark_eV": -6.2, "upper_mark_eV": -3.3}}, "shares_within_0.3_eV_of_the_valence_band_top_percent": {"Ce 4f": 93, "V 3d": 4, "O 2p": 2, "Ce 5d": 1, "the rest": 1}, "shares_within_0.3_eV_of_the_conduction_band_bottom_percent": {"V 3d": 66, "Ce 5d": 19, "O 2p": 11, "Ce 4f": 2, "the rest": 1}, "shares_of_the_highest_filled_state_percent": {"Ce 4f": 93, "O 2p": 4, "V 3d": 3, "the rest": 1}, "shares_of_the_lowest_empty_state_percent": {"V 3d": 69, "Ce 5d": 24, "O 2p": 7, "the rest": 1}}, "ground_state": {"method": "r²SCAN+U", "program": "dft", "energy_above_hull_meV_per_atom": 0, "magnetic_order": "antiferromagnetic", "kind_of_order_is_decided_in_this_method": false}, "notes_on_the_results": {"notes": ["The remaining notes are on the crystal's structure and ground state.", "The magnetic order is undecided, since the lowest states are too close to rank with confidence.", "The gap depends on the order: in r²SCAN+U and on the same k-points, another state, with a net moment of 1.0 μB per formula unit, has a gap that is 0.06 eV narrower.", "The electrons with a U may settle in several states, and this is the lowest that a search found in this cell."]}, "run_times": {"this_property": ["r²SCAN+U single point with density of states (12 atoms, 6×6×6 k-mesh, 12×12×12 k-mesh for the density of states, spin-polarised): 56 s on 16 vCPUs (AMD EPYC)."]}}